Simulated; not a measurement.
{"subject": "A step of wet etching: the Ge–O bond of Ge(GeH₃)₂(OH)–OGeH₃, attacked in water by F⁻, with 3 further water molecules", "context": "The cluster is a free molecule that stands for one site of germanium's native oxide, with no lattice to hold it. The etchant is met in ammonium fluoride and buffered HF. Clusters and etchants are crossed systematically, so this needn't be a workable etch, and one step's rate isn't a film's etch rate.", "cluster_smiles": "[OH][Ge:1]([GeH3])([GeH3])[O:2][GeH3]", "etchant_smiles": "[F-:3]", "numbered_atoms": "1 is the centre, 2 leaves it, and 3 or an atom like it attacks. Protons on N, O, S and halogens are free to move, so the names are of the starting forms.", "total_charge": -1, "method": {"search": "A learned potential (OrbMol-v2), with a correction for the solvent that we fitted to DFT, searched at random for the complexes, intermediates and saddles, with protons passing directly or by way of the other molecules. It kept only paths on which the named etchant breaks the named bond, though a water may bind the centre too, and which leave the cluster's other bonds whole. So an attack by another of the molecules, on another bond or on a capping group may be faster. Most of that search ran on a quicker network that we taught to copy the potential, which then refined the lowest. All structures are closed shells, so no path by way of radicals, or of the solid's own electrons and holes, was searched.", "structures_and_vibrations": "B3LYP-D4 in PySCF, in a C-PCM continuum of water with SMD's radii (but at least 2 Å for metals), then converged the lowest candidates, followed each saddle downhill to both its ends by relaxations in short steps, and gave the vibrations, by differences of its forces. Its basis is def2-SVP on H to F, and def2-TZVP on heavier atoms without the main groups' f functions, with diffuse functions on N, chalcogens and halogens. Every structure, vibration and energy here is from DFT or beyond. ", "energies": "Final energies are single points by PySCF, in the def2-TZVPD basis with density fitting, in SMD's continuum of water at 25 °C, with SMD18's radii for Br and I and at least 2 Å for each metal. Elements past Kr have def2's scalar-relativistic core potentials, and there is no other relativity, no spin–orbit coupling and no counterpoise correction. The second continuum is C-PCM, with 1.2 times the van der Waals radii (1.32 Å for H, and at least 2.4 Å for metals) and no surface tensions. The values in a vacuum are on the same structures. There most ions with two or more negative charges don't bind their last electrons, which only the basis holds in. CCSD(T) is a composite estimate of its basis limit in a vacuum, with ωB97M-V's solvation energy added: Hartree–Fock in quadruple zeta, MP2's correlation extrapolated from triple and quadruple zeta (both by PySCF), and Psi4's DLPNO-CCSD(T) less its local MP2 in triple zeta, with its normal cut-offs, but for a tight one on pairs and looser ones on triples. The bases are jun-cc-pV(n+d)Z for H, B to F and Al to Cl, cc-pwCVnZ for the d block, and aug-cc-pwCVnZ less its highest diffuse shell for the heavier p block, with core potentials from Cu on. The d block's outer cores and the heavier p block's d shells are correlated, and other cores are frozen. On 14 small reactions of ours, the local approximation was 0.014 eV (0.6% of their mean size) from canonical CCSD(T) on average, and at most 0.04 eV (3%), and bound every complex a little too weakly.", "charges_and_bond_orders": "Charges, Wiberg's bond orders (both in intrinsic atomic orbitals) and frontier levels are ωB97M-V's in SMD. Atoms are numbered by their lines in that point's own structure, and angles are in degrees.", "free_energies": "A free energy adds to each method's energy the zero-point and thermal terms of a rigid rotor and harmonic oscillator, with Grimme's free-rotor entropy for soft modes, at 1 mol/L. Each state is the lowest arrangement that was found for it, with no symmetry number or entropy of conformers, so values are for one bond. Changes of conformer and of hydrogen bonds, the moves of protons away from an intermediate's centre or within the reactants' and products' complexes, and a metal's uptake of water are all taken to be fast.", "barriers_and_rates": "The barrier is the largest rise in free energy along the path, from the separate reactants, their complex, or any intermediate that is reached before that rise's top. B3LYP-D4, with estimated thermal terms, judges which minima off the path are so reached. But where such a minimum seemed deep enough to raise the barrier, and its way in lay within about 30 kJ/mol of that top, ωB97M-V at 25 °C settles it for all methods. Every method's barrier is along the path that is lowest by ωB97M-V, which needn't be its own lowest. Rates are Eyring's, with no tunnelling or recrossing. The continuum is that of pure water at 25 °C at every temperature, which is a rough stand-in for a hot or concentrated bath, and its own entropy is counted in the energy. Bringing molecules together costs a gas's entropy here, so a barrier from the separate reactants probably grows too fast with temperature, by roughly 15 kJ/mol in 100 K, and these rates give no reliable activation energy."}, "known_errors": "These calculations missed their check against measurements, in every method. On 31 measured rates of molecules in water, ωB97M-V's barriers are 13 kJ/mol (17%) off on average, which is over a hundredfold in rate. It orders 49 of 53 clearly different pairs of molecules' rates rightly, but its differences are about as far off as the measured ones are large. Against 19 etch rates of Si, Ge and their compounds, each taken as one site's barrier, it's 27 kJ/mol (30%) off, and orders only 16 of 21 clear pairs rightly, so it doesn't predict selectivities. Its 22 activation energies are 30 kJ/mol (51%) too low on average. No molecule tested an oxidation, fluoride's attack on Si, or any bond of Si or Ge but Si–O, and nothing tested HfO₂, ZrO₂, a low-k film or any III–V compound but AlN. In our own tests, three new searches in place of the one, with an earlier and less thorough way of following them up, moved 102 barriers by 4 kJ/mol (6%) on average, 13 of them by over 10, and by at most 26. Converging and vibrating the structures again in a triple-zeta basis on every atom moved 21 smaller cases' barriers by 1.2 kJ/mol (1.4%) on average, and by at most 4. The forces leave out the grid's response. Adding it, on a finer grid, moved 34 structures' free energies by 0.3 kJ/mol on average (0.4% of a typical barrier), and by at most 3.", "separate_reactants": {"about": "The zero of every level is the cluster alone at 1 mol/L, and the etchant together with its waters at 1 mol/L, each in the continuum.", "cluster": {"centre": "Ge2", "centre's_charge": 0.92, "centre's_neighbours": [{"atoms": "Ge2–O5", "group": "O(Ge), which leaves", "length_ang": 1.813, "bond_order": 0.76, "charge": -0.95, "hydrogen_bonds_accepted": 0}, {"atoms": "Ge2–O1", "group": "OH", "length_ang": 1.835, "bond_order": 0.73, "charge": -0.89, "hydrogen_bonds_accepted": 0, "angle_from_the_leaving_atom": 105}, {"atoms": "Ge2–Ge3", "group": "GeH₃", "length_ang": 2.453, "bond_order": 0.92, "charge": 0.24, "angle_from_the_leaving_atom": 111}, {"atoms": "Ge2–Ge4", "group": "GeH₃", "length_ang": 2.439, "bond_order": 0.94, "charge": 0.28, "angle_from_the_leaving_atom": 105}], "highest_filled_eV": -9.045, "lowest_empty_eV": 0.927}, "etchant_with_its_waters": {"molecules": "F⁻ + 3 H₂O", "highest_filled_eV": -11.043, "imaginary_modes_counted_as_real_per_cm": ["44i"]}}, "mechanism": "associative: the centre takes a new group, and the bond breaks afterwards", "lowest_path_found": [{"point": "the reactants' complex", "molecules": "Ge₄H₁₀O₂ + F⁻ + 3 H₂O", "free_energy_at_25_C_kJ_per_mol": {"ωB97M-V": 28.0, "PBE0-D3(BJ)": 26.6, "r²SCAN-D4": 20.8, "LC-ωPBE-D3(BJ)": 31.4, "ωB97M-V in C-PCM": 26.4}, "energy_without_thermal_terms_by_ωB97M-V_kJ_per_mol": -47.8, "centre": "Ge2", "centre's_charge": 0.91, "centre's_neighbours": [{"atoms": "Ge2–O5", "group": "O(Ge), which leaves", "length_ang": 1.84, "bond_order": 0.68, "charge": -0.9, "hydrogen_bonds_accepted": 2}, {"atoms": "Ge2–O1", "group": "OH", "length_ang": 1.803, "bond_order": 0.81, "charge": -0.91, "hydrogen_bonds_accepted": 0, "angle_from_the_leaving_atom": 103}, {"atoms": "Ge2–Ge3", "group": "GeH₃", "length_ang": 2.452, "bond_order": 0.92, "charge": 0.24, "angle_from_the_leaving_atom": 106}, {"atoms": "Ge2–Ge4", "group": "GeH₃", "length_ang": 2.444, "bond_order": 0.94, "charge": 0.26, "angle_from_the_leaving_atom": 109}]}, {"point": "saddle 1", "what": "Between the two ends of its descents, Ge2–F7 forms.", "unstable_mode_per_cm": "52i", "that_mode_mostly_changes": ["Ge2–F7"], "free_energy_at_25_C_kJ_per_mol": {"ωB97M-V": 47.7, "PBE0-D3(BJ)": 52.6, "r²SCAN-D4": 45.0, "LC-ωPBE-D3(BJ)": 53.4, "ωB97M-V in C-PCM": 39.2}, "energy_without_thermal_terms_by_ωB97M-V_kJ_per_mol": -28.7, "centre": "Ge2", "centre's_charge": 0.92, "centre's_neighbours": [{"atoms": "Ge2–O5", "group": "O(Ge), which leaves", "length_ang": 1.843, "bond_order": 0.69, "charge": -0.93, "hydrogen_bonds_accepted": 1}, {"atoms": "Ge2–O1", "group": "OH", "length_ang": 1.843, "bond_order": 0.69, "charge": -0.86, "hydrogen_bonds_accepted": 1, "angle_from_the_leaving_atom": 98}, {"atoms": "Ge2–Ge3", "group": "GeH₃", "length_ang": 2.44, "bond_order": 0.93, "charge": 0.25, "angle_from_the_leaving_atom": 103}, {"atoms": "Ge2–Ge4", "group": "GeH₃", "length_ang": 2.441, "bond_order": 0.93, "charge": 0.26, "angle_from_the_leaving_atom": 108}, {"atoms": "Ge2–F7", "group": "F", "length_ang": 2.579, "bond_order": 0.11, "charge": -0.74, "hydrogen_bonds_accepted": 2, "angle_from_the_leaving_atom": 167}]}, {"point": "intermediate 1", "what": "an adduct", "molecules": "Ge₄H₁₀O₂F⁻ + 3 H₂O", "free_energy_at_25_C_kJ_per_mol": {"ωB97M-V": 38.9, "PBE0-D3(BJ)": 46.1, "r²SCAN-D4": 35.5, "LC-ωPBE-D3(BJ)": 47.0, "ωB97M-V in C-PCM": 31.6}, "energy_without_thermal_terms_by_ωB97M-V_kJ_per_mol": -38.0, "centre": "Ge2", "centre's_charge": 0.93, "centre's_neighbours": [{"atoms": "Ge2–O5", "group": "O(Ge), which leaves", "length_ang": 1.889, "bond_order": 0.61, "charge": -0.95, "hydrogen_bonds_accepted": 1}, {"atoms": "Ge2–O1", "group": "OH", "length_ang": 1.852, "bond_order": 0.68, "charge": -0.84, "hydrogen_bonds_accepted": 1, "angle_from_the_leaving_atom": 92}, {"atoms": "Ge2–Ge3", "group": "GeH₃", "length_ang": 2.44, "bond_order": 0.93, "charge": 0.25, "angle_from_the_leaving_atom": 98}, {"atoms": "Ge2–Ge4", "group": "GeH₃", "length_ang": 2.44, "bond_order": 0.92, "charge": 0.25, "angle_from_the_leaving_atom": 103}, {"atoms": "Ge2–F7", "group": "F", "length_ang": 2.228, "bond_order": 0.23, "charge": -0.71, "hydrogen_bonds_accepted": 1, "angle_from_the_leaving_atom": 172}]}, {"point": "saddle 2", "what": "Between the two ends of its descents, Ge2–O5 breaks and H24 moves from O8 to O5.", "unstable_mode_per_cm": "199i", "that_mode_mostly_changes": ["O8–H24", "O5–H24"], "free_energy_at_25_C_kJ_per_mol": {"ωB97M-V": 77.1, "PBE0-D3(BJ)": 76.0, "r²SCAN-D4": 65.3, "LC-ωPBE-D3(BJ)": 83.3, "ωB97M-V in C-PCM": 58.4}, "energy_without_thermal_terms_by_ωB97M-V_kJ_per_mol": 10.1, "centre": "Ge2", "centre's_charge": 0.96, "centre's_neighbours": [{"atoms": "Ge2–O5", "group": "OH(Ge), which leaves", "length_ang": 2.271, "bond_order": 0.26, "charge": -0.88, "hydrogen_bonds_accepted": 0}, {"atoms": "Ge2–O1", "group": "OH", "length_ang": 1.825, "bond_order": 0.74, "charge": -0.87, "hydrogen_bonds_accepted": 1, "angle_from_the_leaving_atom": 86}, {"atoms": "Ge2–Ge3", "group": "GeH₃", "length_ang": 2.437, "bond_order": 0.93, "charge": 0.26, "angle_from_the_leaving_atom": 83}, {"atoms": "Ge2–Ge4", "group": "GeH₃", "length_ang": 2.446, "bond_order": 0.92, "charge": 0.24, "angle_from_the_leaving_atom": 90}, {"atoms": "Ge2–F7", "group": "F", "length_ang": 1.899, "bond_order": 0.46, "charge": -0.67, "hydrogen_bonds_accepted": 0, "angle_from_the_leaving_atom": 175}], "other_changing_bonds": [{"atoms": "O5–H24", "length_ang": 1.109, "bond_order": 0.53}, {"atoms": "O8–H24", "length_ang": 1.333, "bond_order": 0.33}]}, {"point": "the products' complex", "molecules": "Ge₃H₆OF⁻ + GeH₄O + 3 H₂O", "free_energy_at_25_C_kJ_per_mol": {"ωB97M-V": 60.2, "PBE0-D3(BJ)": 54.4, "r²SCAN-D4": 49.5, "LC-ωPBE-D3(BJ)": 63.6, "ωB97M-V in C-PCM": 59.0}, "energy_without_thermal_terms_by_ωB97M-V_kJ_per_mol": -10.3, "centre": "Ge2", "centre's_charge": 0.96, "centre's_neighbours": [{"atoms": "Ge2–O5", "group": "OH(Ge), which leaves", "length_ang": 3.715, "bond_order": 0, "charge": -0.88, "hydrogen_bonds_accepted": 1}, {"atoms": "Ge2–O1", "group": "O", "length_ang": 1.753, "bond_order": 0.95, "charge": -0.96, "hydrogen_bonds_accepted": 3}, {"atoms": "Ge2–Ge3", "group": "GeH₃", "length_ang": 2.458, "bond_order": 0.92, "charge": 0.23}, {"atoms": "Ge2–Ge4", "group": "GeH₃", "length_ang": 2.454, "bond_order": 0.92, "charge": 0.23}, {"atoms": "Ge2–F7", "group": "F", "length_ang": 1.842, "bond_order": 0.54, "charge": -0.63, "hydrogen_bonds_accepted": 0}]}], "barrier": {"at_25_C_kJ_per_mol": {"ωB97M-V": 77.1, "PBE0-D3(BJ)": 76.0, "r²SCAN-D4": 65.3, "LC-ωPBE-D3(BJ)": 83.3, "ωB97M-V in C-PCM": 59.0}, "range_over_the_methods_kJ_per_mol": 24.3, "that_range_as_percent_of_ωB97M-V's_barrier": 32, "by_ωB97M-V_it_runs": "from the separate reactants to saddle 2", "its_parts_by_ωB97M-V_kJ_per_mol": {"energy_in_a_vacuum": -71.6, "the_continuum": 81.7, "zero_point_energy": 3.1, "thermal_enthalpy": -5.5, "minus_T_times_entropy": 69.3}, "the_same_rise_by_the_structures'_B3LYP-D4_kJ_per_mol": 75.4}, "rates": [{"celsius": 25, "barrier_by_ωB97M-V_kJ_per_mol": 77.1, "log10_of_the_rate_per_second_with_1_mol_per_L_of_etchant": {"ωB97M-V": -0.7, "PBE0-D3(BJ)": -0.5, "r²SCAN-D4": 1.4, "LC-ωPBE-D3(BJ)": -1.8, "ωB97M-V in C-PCM": 2.5}, "log10_of_the_dilute_rate_constant_from_the_separate_reactants_by_ωB97M-V_L_per_mol_s": -0.7}, {"celsius": 80, "barrier_by_ωB97M-V_kJ_per_mol": 89.2, "log10_of_the_rate_per_second_with_1_mol_per_L_of_etchant": {"ωB97M-V": -0.3, "PBE0-D3(BJ)": -0.2, "r²SCAN-D4": 1.4, "LC-ωPBE-D3(BJ)": -1.3, "ωB97M-V in C-PCM": 2.4}}], "net_reaction": {"about": "That bond's reaction with the neutral reagent, between separate molecules in the continuum with no explicit water, each at 1 mol/L but for water, which is pure. Against eight measured equilibria, ωB97M-V's net reactions are 28 kJ/mol (109%) too favourable for the four in which HF replaces a borate's OH, and 6 (47%) off on average for the rest. Against the NBS tables (Wagman et al., J. Phys. Chem. Ref. Data 11, Suppl. 2, 1982), ωB97M-V in SMD hydrates a lone HF 14 kJ/mol (43%) too weakly, and a water 4 kJ/mol (16%) too strongly, which by itself makes the side with HF too high.", "smiles": "F + [OH][Ge]([GeH3])([GeH3])[O][GeH3] >> [OH][GeH3] + [OH][Ge]([F])([GeH3])[GeH3]", "free_energy_at_25_C_kJ_per_mol": {"ωB97M-V": -38.5, "PBE0-D3(BJ)": -35.3, "r²SCAN-D4": -39.5, "LC-ωPBE-D3(BJ)": -34.8, "CCSD(T)": -31.4, "ωB97M-V in C-PCM": -32.2}, "energy_without_thermal_terms_by_ωB97M-V_kJ_per_mol": -30.9}, "other_saddles_or_held_points": {"about": "These are the structures' own B3LYP-D4 energies, with no thermal terms, above the reactants' complex. None is on the paths above.", "list": [{"between": ["the products' complex", "an adduct"], "is_a_saddle": false, "energy_kJ_per_mol": 71.4, "changing_bonds_ang": ["Ge–O 3.46"]}]}, "starts_in_the_search": 10180, "series": ["Ge–OGeH₃, with GeH₃ or OH on the centre, in which what changes is the number of OH groups on the centre", "Ge(GeH₃)₂(OH)–OGeH₃ with each etchant"], "structures_ang": {"the separate cluster": ["O 1.586 -0.625 1.327", "Ge 0.327 0.317 0.381", "Ge 1.008 0.355 -1.976", "Ge 0.019 2.385 1.636", "O -1.219 -0.607 0.584", "Ge -1.662 -2.216 -0.129", "H 1.967 -1.343 0.797", "H 1.579 -1.018 -2.381", "H -0.203 0.690 -2.867", "H 2.093 1.432 -2.166", "H 1.298 3.238 1.549", "H -0.282 2.057 3.111", "H -1.160 3.172 1.034", "H -3.175 -2.339 0.105", "H -0.875 -3.307 0.620", "H -1.300 -2.191 -1.625"], "the reactants' complex": ["O -0.832 1.373 -0.974", "Ge -0.047 1.061 0.619", "Ge 2.283 1.822 0.623", "Ge -1.605 1.878 2.316", "O 0.007 -0.777 0.692", "Ge 0.350 -1.780 2.175", "F 0.541 0.475 -2.982", "O 1.790 -1.286 -1.458", "O -1.866 -2.072 -0.931", "O -1.286 -1.244 -3.554", "H -0.273 1.062 -1.744", "H 3.168 0.762 1.307", "H 2.402 3.148 1.400", "H 2.773 2.043 -0.820", "H -1.704 3.412 2.236", "H -2.998 1.259 2.089", "H -1.090 1.477 3.711", "H 0.992 -3.066 1.635", "H -0.999 -2.043 2.865", "H 1.303 -0.976 3.074", "H 1.218 -1.227 -0.665", "H 1.380 -0.626 -2.074", "H -1.213 -1.591 -0.376", "H -1.676 -1.779 -1.850", "H -2.034 -0.759 -3.934", "H -0.583 -0.549 -3.383"], "saddle 1": ["O -0.104 -0.245 1.396", "Ge 0.703 -0.106 -0.255", "Ge -0.734 -0.915 -2.052", "Ge 3.064 -0.714 -0.131", "O 0.600 1.727 -0.426", "Ge 1.314 2.921 0.738", "F 0.583 -2.575 0.480", "O -1.574 -3.903 0.134", "O -2.708 0.511 1.312", "O -2.093 2.302 -0.778", "H -0.041 -1.212 1.550", "H -2.124 -1.273 -1.489", "H -0.900 0.163 -3.143", "H -0.116 -2.172 -2.693", "H 3.962 0.469 -0.557", "H 3.434 -1.119 1.310", "H 3.342 -1.901 -1.074", "H 2.487 2.235 1.461", "H 1.778 4.111 -0.117", "H 0.206 3.330 1.725", "H -0.728 -3.372 0.256", "H -1.118 2.165 -0.735", "H -1.762 0.218 1.394", "H -2.903 0.962 2.147", "H -2.145 -3.330 -0.398", "H -2.423 1.723 -0.057"], "intermediate 1": ["O -0.045 -0.210 1.470", "Ge 0.726 -0.231 -0.214", "Ge -0.757 -0.838 -2.055", "Ge 3.134 -0.625 -0.226", "O 0.600 1.647 -0.381", "Ge 1.303 2.822 0.796", "F 0.699 -2.411 0.241", "O -1.694 -3.359 0.638", "O -2.724 0.245 1.246", "O -2.074 2.272 -0.639", "H 0.020 -1.119 1.804", "H -2.170 -1.164 -1.528", "H -0.874 0.309 -3.082", "H -0.213 -2.084 -2.783", "H 3.929 0.643 -0.608", "H 3.608 -1.099 1.164", "H 3.466 -1.728 -1.252", "H 2.466 2.138 1.539", "H 1.794 4.024 -0.032", "H 0.196 3.247 1.780", "H -0.778 -3.003 0.475", "H -1.102 2.095 -0.614", "H -3.052 -0.507 0.729", "H -1.757 0.059 1.361", "H -2.274 -2.736 0.176", "H -2.428 1.612 -0.006"], "saddle 2": ["O 1.687 0.901 0.312", "Ge 0.048 1.122 1.083", "Ge -1.142 3.162 0.481", "Ge -0.813 -0.890 2.173", "O -0.785 0.388 -0.898", "Ge -2.439 -0.195 -1.333", "F 0.877 1.808 2.648", "O 1.228 -0.445 -1.974", "O 2.825 -1.497 1.243", "O 1.919 -2.802 -1.081", "H 1.622 0.485 -0.592", "H -1.070 4.230 1.594", "H -2.622 2.834 0.205", "H -0.522 3.743 -0.807", "H -0.878 -2.067 1.180", "H -2.233 -0.634 2.722", "H 0.098 -1.273 3.357", "H -3.032 0.780 -2.367", "H -2.302 -1.613 -1.917", "H -3.258 -0.191 -0.033", "H 2.556 -2.041 0.469", "H 1.384 -0.098 -2.863", "H 2.474 -0.606 1.018", "H 0.062 -0.021 -1.485", "H 2.641 -3.161 -1.618", "H 1.676 -1.923 -1.517"], "the products' complex": ["O -0.503 1.188 0.303", "Ge -1.466 -0.276 0.283", "Ge -1.131 -1.703 2.256", "Ge -1.535 -1.298 -1.947", "O 2.093 0.754 0.021", "Ge 2.573 -0.916 0.543", "F -3.191 0.332 0.502", "O -0.096 2.132 2.745", "O -0.679 2.391 -2.042", "O 1.842 1.314 -2.684", "H 1.105 0.909 0.155", "H -0.429 -0.918 3.383", "H -2.494 -2.208 2.772", "H -0.263 -2.919 1.882", "H -2.351 -2.607 -1.924", "H -0.104 -1.611 -2.423", "H -2.190 -0.320 -2.945", "H 4.051 -1.031 0.142", "H 1.692 -1.937 -0.199", "H 2.380 -1.029 2.066", "H -0.012 1.335 3.290", "H -0.262 1.776 1.819", "H -0.641 1.952 -1.133", "H -1.380 1.915 -2.511", "H 2.046 1.059 -1.754", "H 0.948 1.716 -2.599"]}, "run_times": ["search by a learned potential (OrbMol-v2) plus a model of solvation (26 atoms): 675 s on 32 vCPUs (AMD EPYC).", "convergence of saddles, with the descents to their ends, by B3LYP-D4 in C-PCM water, in PySCF, 6 runs (26 atoms): 535 to 1,924 s each on 16 vCPUs (AMD EPYC, Intel Xeon).", "relaxation of the lowest candidates by B3LYP-D4 in C-PCM water, in PySCF, 3 runs (26 atoms): 513 to 1,078 s each on 16 vCPUs (AMD EPYC, Intel Xeon).", "vibrations by B3LYP-D4 in C-PCM water, in PySCF, 5 runs (26 atoms): 627 to 1,147 s each on 32 vCPUs (AMD EPYC, Intel Xeon).", "def2-TZVPD single points in PySCF, in four functionals in SMD water, and in ωB97M-V also in C-PCM and a vacuum, 7 runs (26 atoms): 517 to 811 s each on 8 vCPUs (AMD EPYC, Intel Xeon).", "search by a learned potential (OrbMol-v2) plus a model of solvation, 3 runs (10 to 16 atoms): 44 to 170 s each on 16 vCPUs (AMD EPYC, Intel Xeon).", "relaxation of the lowest candidates by B3LYP-D4 in C-PCM water, in PySCF (16 atoms): 295 s on 8 vCPUs (AMD EPYC).", "vibrations by B3LYP-D4 in C-PCM water, in PySCF, 2 runs (12 to 16 atoms): 124 to 342 s each on 16 vCPUs (AMD EPYC).", "relaxation of the lowest candidates by B3LYP-D4 in C-PCM water, in PySCF, 4 runs (2 to 12 atoms): 12 to 149 s each on 4 vCPUs (AMD EPYC, Intel Xeon).", "vibrations by B3LYP-D4 in C-PCM water, in PySCF, 3 runs (2 to 10 atoms): 7 to 75 s each on 4 vCPUs (AMD EPYC, Intel Xeon).", "search by a learned potential (OrbMol-v2) plus a model of solvation, 2 runs (2 to 6 atoms): 11 to 14 s each on 4 vCPUs (AMD EPYC).", "def2-TZVPD single points in PySCF, in four functionals in SMD water, and in ωB97M-V also in C-PCM and a vacuum, 5 runs (2 to 16 atoms): 11 to 403 s each on 4 vCPUs (AMD EPYC, Intel Xeon)."]}